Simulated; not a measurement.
{"formula": "MnIrGa", "space_group": "Pnma", "property": "Bader charges", "method": {"name": "r²SCAN, with Bader's analysis of the density", "program": "our DFT code", "known_error": "In our tests on over 100 crystals, our DFT code's and VASP's mean charges of an element differed by 0.01 e in the median, and by about 0.3 e at most, in perchlorates, where our DFT code's match a calculation with all the electrons."}, "notes": ["A Bader charge is not an oxidation state: in a salt it's usually smaller, and in an alloy it also counts how the atoms share the space.", "Our own script averages the atoms' charges, and gives any maximum of the density on a bond between two like atoms of a non-metal or metalloid to those atoms.", "Electrons between the atoms, as in an electride, count as an atom's unless the density has a maximum there.", "The values leave out spin–orbit coupling.", "The remaining notes are on the crystal's structure and ground state.", "A non-collinear magnetic order, of which none was calculated, may be lower.", "r²SCAN can give a metal moments that are too large, or that the real one lacks, and can choose the wrong order.", "r²SCAN's large moments on Mn made several metals' volumes over 5% too large in our tests."], "caution": "The crystal's structure or ground state is in some doubt; see the notes after the results.", "values": {"mean_charges_e": {"Mn": 0.78, "Ir": -1.26, "Ga": 0.48}, "mean_basin_volumes_Å3": {"Mn": 10.7, "Ir": 20.1, "Ga": 11.6}}, "structure": {"cell": {"a": 5.356, "b": 4.078, "c": 7.764}, "sites": [["Mn", "4c", 0.0548, 0.25, 0.2415], ["Ir", "4c", 0.1839, 0.25, 0.575], ["Ga", "4c", 0.1862, 0.25, 0.9064]], "relaxed_in": "r²SCAN", "starting_structure": "a calculated one from the Open Quantum Materials Database"}, "ground_state": {"method": "r²SCAN", "program": "our DFT code", "energy_above_hull_meV_per_atom": 0, "magnetic_order": "antiferromagnetic"}, "notes_on_the_results": {"notes": ["The remaining notes are on the crystal's structure and ground state.", "In its magnetic order, a distortion strains the crystal by up to 1.1% and shifts atoms by up to 0.03 Å, which is averaged out in the structure that is given."]}, "run_times": {"this_property": ["Our DFT code, r²SCAN single point with Bader charges (24 atoms, 288 k-points, spin-polarised): 75 s on 16 vCPUs (AMD EPYC)."]}}